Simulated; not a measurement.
{"formula": "BiOCl", "space_group": "P4/nmm", "property": "the gap in a hybrid whose exact exchange follows the crystal's screening at every distance", "method": {"name": "a range-separated dielectric-dependent hybrid, starting from the crystal as relaxed in r²SCAN+rVV10", "program": "dft", "run_in": "DD-RSH-CAM with spin–orbit coupling", "in_general": "DD-RSH-CAM (Chen et al., 2018, Phys. Rev. Materials 2, 073803) has full exact exchange at short range, and at long range a share 1/ε∞, by r²SCAN. Elements beyond Ni bring spin–orbit coupling, except beside some lanthanides. Zero-point motion is omitted. On 37 semiconductors without O or Cu, at measured cells, its mean error was 0.16 eV, and plain HSE06's 0.22. Many oxides' gaps are 0.5 to 1 eV too wide. The DFT code gives the permittivity, the screening and the levels. Our own scripts fit the range, and find the band edges, taking levels between the k-mesh's points from a like hybrid of shorter range."}, "structure": {"origin_choice": 2, "cell": {"a": 3.887, "c": 7.377}, "sites": [["Bi", "2c", 0.25, 0.25, 0.17], ["O", "2a", 0.75, 0.25, 0], ["Cl", "2c", 0.25, 0.25, 0.6492]], "relaxed_in": "r²SCAN+rVV10", "starting_structure": "a measured one from the Crystallography Open Database"}, "values": {"band_gap_by_DD-RSH-CAM_in_eV": 3.75, "excess_of_the_least_direct_gap_over_the_band_gap_by_DD-RSH-CAM_in_eV": 0.55, "electronic_permittivity_by_r²SCAN": 5.58, "inverse_range_of_the_screening_in_Å⁻¹": 1.33}, "notes_on_the_results": {"notes": ["The DFT code calculated the crystal as relaxed in r²SCAN+rVV10, with no atom moved, and made its orbitals self-consistent in the dielectric-dependent hybrid DD-RSH-CAM. Here its share of exact exchange falls from 100% at short range to 17.9% at long range, and the rest is PBE's. The share is half way down when two electrons are 0.36 Å apart.", "The share at long range is the inverse of the electronic permittivity, which by perturbation theory in r²SCAN is 5.58, the mean of the principal values 4.71, 6.02 and 6.02.", "The inverse range, μ = 1.33 Å⁻¹, is fitted to the screening, as calculated at 474 wavevectors in the random-phase approximation on r²SCAN's bands.", "Band gap in DD-RSH-CAM, with spin–orbit coupling: 3.75 eV, indirect, from a point near k = (0.41, 0, 0.5) to Z. The least direct gap is 4.30 eV, at Z. Without the coupling the band gap is 4.06 eV. Here k is in the reciprocal axes of the conventional cell."]}, "run_times": {"this_calculation": ["r²SCAN DFPT permittivity and Born charges with their ground state (6 atoms, 72 k-points, 144-point k-mesh for the field's response in a reduced basis): 78 s on 4 vCPUs (AMD EPYC).", "RPA@r²SCAN dielectric matrix at one q-point with its ground state (6 atoms, 4 k-points, 1,000 empty bands, 150 eV screening cutoff): 7 s on 16 vCPUs (AMD EPYC).", "DD-RSH-CAM single point (6 atoms, 72 k-points): 10 s on 16 vCPUs (AMD EPYC).", "DD-RSH-CAM's screened stand-in single point with band energies (6 atoms, 72 k-points, bands at 4 k-points): 34 s on 16 vCPUs (Intel Xeon).", "r²SCAN+SOC single point with band energies (6 atoms, 75 k-points, with a search for the band edges over many further k-points): 16 s on 16 vCPUs (AMD EPYC).", "DD-RSH-CAM+SOC single point (6 atoms, 72 k-points): 60 s on 16 vCPUs (AMD EPYC).", "DD-RSH-CAM's screened stand-in+SOC single point with band energies (6 atoms, 72 k-points, bands at 2 k-points): 1.7 min on 16 vCPUs (AMD EPYC).", "Together these used 66 vCPU-minutes."]}}